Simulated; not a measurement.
{"formula": "CaPb4Te5", "space_group": "I4/mmm", "property": "electric field gradients and quadrupole couplings", "method": {"name": "r²SCAN+rVV10", "program": "dft", "known_error": "In our tests on 74 crystals, 83 quadrupole couplings of various elements lay typically 10% from the measured ones, and within 25% four times in five, though small ones can be far off."}, "notes": ["The gradients are for atoms at rest. Vzz is the tensor's principal value of largest size. A coupling is the size of eQVzz/h, for the isotope's tabulated quadrupole moment Q (Stone, IAEA, INDC(NDS)-0833, 2021). A site's number counts its element's sites in the structure's order.", "Spin–orbit coupling is left out, which can move the gradients at and beside Pb and Te. In our tests it moved some heavy elements' by next to nothing, and Bi's in Bi₂Se₃ by over half.", "We haven't compared a gradient at Pb1 and Pb2 with measurement, so the known error doesn't cover it.", "The remaining notes are on the crystal's structure and ground state.", "The ground state's two gaps alone don't show whether spin–orbit coupling has inverted the bands.", "Without spin–orbit coupling, the gap in r²SCAN+rVV10 of a compound of Pb, Bi or Po can be far wider than the real one, as it is in PbTe and Bi₂Te₃.", "With spin–orbit coupling a gap in r²SCAN+rVV10 is usually too narrow, unless the bands are inverted, so it needn't be nearer the real one than the gap without."], "structure": {"cell": {"a": 4.573, "c": 32.375}, "sites": [["Ca", "2a", 0, 0, 0], ["Pb", "4e", 0, 0, 0.1998], ["Pb", "4e", 0, 0, 0.4002], ["Te", "2b", 0, 0, 0.5], ["Te", "4e", 0, 0, 0.0985], ["Te", "4e", 0, 0, 0.2999]], "relaxed_in": "r²SCAN+rVV10", "starting_structure": "a calculated one from the Alexandria database"}, "values": {"sites": {"Ca": {"Vzz_1e21_V_per_m2": -0.26, "asymmetry": 0.0, "Vzz_axis": "along c (towards a neighbouring Te)", "isotope": "43Ca", "quadrupole_coupling_size_MHz": 0.255, "highest_NQR_line_MHz": 0.055}, "Pb1": {"Vzz_1e21_V_per_m2": 4.55, "asymmetry": 0.0}, "Pb2": {"Vzz_1e21_V_per_m2": 1.75, "asymmetry": 0.0}, "Te1": {"Vzz_1e21_V_per_m2": 20.2, "asymmetry": 0.0}, "Te2": {"Vzz_1e21_V_per_m2": -10.7, "asymmetry": 0.0}, "Te3": {"Vzz_1e21_V_per_m2": -1.14, "asymmetry": 0.0}}}, "ground_state": {"method": "r²SCAN+rVV10", "program": "dft", "energy_above_hull_meV_per_atom": 6, "magnetic_order": "none"}, "run_times": {"this_property": ["r²SCAN+rVV10 single point with electric field gradients (10 atoms, 128 k-points): 31 s on 4 vCPUs (Intel Xeon)."]}}